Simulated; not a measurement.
{"formula": "KSnCl3", "space_group": "R3c", "property": "band gap", "method": {"name": "HSE06, without phonons or spin–orbit coupling, but for the values that name the coupling", "program": "dft"}, "notes": ["The change that spin–orbit coupling makes to the gap is from HSE06 made self-consistent with it.", "If this is a halide perovskite, its gap with the coupling is far too narrow: in our tests by 0.5 eV with germanium, and in static cubic cells by 1.1 to 2.1 with tin and 1.5 with lead."], "caution": "The crystal's structure or ground state is in some doubt; see the notes after the results.", "structure": {"cell": {"a": 8.018, "c": 16.477}, "sites": [["K", "6a", 0, 0, 0], ["Sn", "6a", 0, 0, 0.244], ["Cl", "18b", 0.0834, 0.4, 0.3168]], "relaxed_in": "r²SCAN+rVV10", "starting_structure": "a calculated one, made by putting other elements into a structure from the Materials Project or the Crystallography Open Database and relaxing it with the learned potential PET-OMat"}, "values": {"band_gap_eV": 4.2, "gap_type": "direct", "valence_top_at": "Γ", "conduction_bottom_at": "Γ", "least_direct_gap_eV": 4.2, "band_gap_with_spin_orbit_eV": 3.97, "least_direct_gap_with_spin_orbit_eV": 3.97}, "ground_state": {"method": "r²SCAN+rVV10", "program": "dft", "energy_above_hull_meV_per_atom": 26, "band_gap_eV": 3.73, "band_gap_with_spin_orbit_eV": 3.5, "magnetic_order": "none"}, "notes_on_the_results": {"notes": ["The remaining notes are on the crystal's structure and ground state.", "The crystal's relaxation moved far from the starting structure.", "Another structure of this formula, one built by analogy in space group Pnma, lies 24 meV per atom below the crystal."], "on_the_method": {"known_error": "In our tests on ten ionic halides to which it gave 4 to 6 eV, HSE06 was 1.1 to 2.6 eV narrower than the measured band gap."}}, "run_times": {"this_property": ["HSE06 single point with band energies, 2 runs (10 atoms): 11 s (16 k-points, bands at 2 k-points) and 33 s (3×3×3 k-mesh, bands at 4 k-points) on 16 vCPUs.", "HSE06+SOC single point with band energies (10 atoms, 16 k-points, bands at 2 k-points): 79 s on 16 vCPUs (AMD EPYC).", "Together these used 33 vCPU-minutes."]}}